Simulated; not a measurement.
{"formula": "Sr2ZnO3", "space_group": "Pnma", "property": "point defect", "of": {"defect": "Sr on Zn's site"}, "method": {"name": "HSE06 supercell at one k-point, with the atoms held where r²SCAN left them after a search in PBEsol, and corrected for its size", "program": "VASP 6.6.1, with our DFT code for the band gap and the permittivities, and pydefect 0.10.1 for the correction", "known_error": "This sort of defect wasn't checked systematically, but donors' levels deeper than 0.1 eV were 0.3 eV from measured ones on average, and anion vacancies' 0.5 eV; it binds localised holes less deeply than our study in r²SCAN, by up to 2 eV in the widest gaps."}, "notes": ["Charges from +2 to −2 were calculated, in a supercell of 96 atoms whose images lie 10.0 Å apart. There, at one mean-value k-point, away from Γ, VASP relaxed 17 defect structures with PBEsol, and then, with r²SCAN, the best at each charge that the defect held. A relaxation stops, often at its first step in the second functional, once it is predicted to gain under 4 meV more in the first or 8 meV in the second, and that gain is counted. One that runs out of steps may have up to 50 meV left. The size correction (after Kumagai and Oba) uses a static permittivity of 12.6 to 13.7 by axis.", "An electron that might trap itself beside it wasn't sought.", "The remaining notes are on the crystal's structure and ground state.", "The gap in r²SCAN is typically 20 to 30% too narrow, by our tests."], "caution": "Some of these results are doubtful; see the notes after them.", "structure": {"cell": {"a": 7.222, "b": 3.485, "c": 13.917}, "sites": [["Sr", "4c", 0.0912, 0.25, 0.2175], ["Sr", "4c", 0.2196, 0.25, 0.9514], ["Zn", "4c", 0.1121, 0.25, 0.6248], ["O", "4c", 0.0197, 0.25, 0.4], ["O", "4c", 0.1655, 0.25, 0.7667], ["O", "4c", 0.363, 0.25, 0.5711]], "relaxed_in": "r²SCAN", "starting_structure": "a guess, made by putting other elements into another crystal's structure, and relaxing or resizing it with learned potentials"}, "values": {"stable_charges": null, "transition_levels": null}, "ground_state": {"method": "r²SCAN", "program": "our DFT code", "energy_above_hull_meV_per_atom": 6, "magnetic_order": "none"}, "notes_on_the_results": {"notes": ["VASP then ran HSE06 on two of the defect's structures and on the perfect cell, with the atoms held. Those are the states that were stable in r²SCAN or might become so, and the hybrid hasn't tested any other charge. The valence-band top is the perfect cell's highest level, moved by r²SCAN's step from its k-point to the true top, and the gap of 4.3 eV is HSE06's by our DFT code.", "Its levels in HSE06 aren't settled, since the study in r²SCAN, with self-interaction taken out, traps a hole on it, and the hybrid binds it less than that study does, and by under 0.6 eV if at all, on a structure from that study.", "Counting from the valence-band top, the study from r²SCAN's energies, in the same gap, has (+1/0) at 0.59 eV. That study's energy at a charge of +1 isn't plain r²SCAN's, whose self-interaction tends to spread a carrier. The trapped hole's energy is taken from its orbital, as calculated in the same structure without that carrier.", "These further numbers aren't settled. By HSE06's own states, at +1 and 0, (+1/0) lies 0.24 eV above the valence-band top."]}, "run_times": {"this_property": ["Our DFT code, r²SCAN single point (24 atoms, 30 k-points): 18 s on 4 vCPUs (AMD EPYC).", "Our DFT code, HSE06 single point (24 atoms, 24 k-points): 64 s on 16 vCPUs (AMD EPYC).", "Our DFT code, r²SCAN single point with band energies (24 atoms, 72 k-points, bands at 4 k-points): 26 s on 4 vCPUs (AMD EPYC).", "Our DFT code, r²SCAN DFPT Γ-point phonons, permittivity and Born charges with their ground state (24 atoms, 30 k-points, further k-points of its own for the field's response): 78 s on 16 vCPUs (AMD EPYC).", "pydefect, finite-size charge corrections, 20 runs: 3 to 10 s each on 4 vCPUs (AMD EPYC), summing to 73 s.", "Its runs, timed or not, include those on the perfect crystal, and the semilocal search for the defect's structures."]}}